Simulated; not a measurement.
{"property": "hyperfine couplings of a paramagnetic defect, as ESR and ENDOR would see them", "host": "4H-SiC", "formula": "SiC", "defect": "Mg on a site of Si next to Si on a site of C", "symbol": "Mg_Si–Si_C", "charge": -1, "spin_S": "1/2", "lies_on": "the quasi-cubic site of C and the quasi-cubic site of Si", "method": "Every coupling is calculated by DFT, and not measured, in the plane-wave PAW program VASP 6.6.1 (a patched build), with the tensors as in Szász, Hornos, Marsman and Gali (Phys. Rev. B 88, 075202). Each is under its method's name: the screened hybrid HSE06; DD-PBE0, an unscreened hybrid with a share of 1/ε∞ = 0.151 of exact exchange (with ε∞ from r²SCAN in our DFT code); the meta-GGA r²SCAN; or the GGA PBEsol. With less exact exchange a trapped carrier tends to spread further. The cell has 160 sites, on r²SCAN's lattice from our DFT code, with the Γ point alone, a cutoff of 405 eV and the PAW files C, Mg_pv and Si_GW. The starting structure and the spin came from an earlier search over sites, shapes and spins, in r²SCAN and HSE06 in our DFT code. HSE06 relaxed it at that spin, aiming at forces under 0.05 eV/Å. Each method was then made self-consistent at that one structure and spin, from HSE06's orbitals. To show the one k-point's error, which is probably smaller in the hybrids, PBEsol was also run on a 2×2×2 Monkhorst–Pack mesh. The contact term includes VASP's perturbative term for the core's polarisation at C, which VASP finds with a GGA's potential in every method. It leaves out the frozen core's polarisation at Mg and Si. The calculation is scalar-relativistic, with no spin–orbit coupling, and so has no g shift and no orbital term. It has no vibrations either. Nuclear spins, moments and abundances are from EasySpin's table, after Stone (IAEA INDC(NDS)-0658 and 0650).", "lab_check": "For nuclei other than transition-metal guests' own, the method passed its check against 73 measured couplings of 45 centres: HSE06's median error in a coupling's size was 7%, with 65 within 30%. DD-PBE0's was 7%, r²SCAN's 10% and PBEsol's 19%. HSE06's median error in 16 measured quadrupole couplings' sizes was 8%, and 58 of 71 centres had the point group of their source's model. Signs weren't checked, and many of the measured values were read from abstracts or from others' tables. Another 8 measured centres have no finished calculation.", "known_error": "In tests in HSE06 on a few centres, the largest coupling of the atom with the most spin changed by up to 7% in a cell twice as large (5 centres, in SiC, AlN, Si₃N₄ and HfO₂), by up to 3% with a higher cutoff and finer grids (9 centres), and by under 1% when relaxed further (10). In the first two of those tests, weaker couplings changed by up to 11% and 6%. All of those were at the Γ point. For five more centres in smaller cells of InGaZnO₄, In₂O₃ and ZnO, three of them at a mean-value point, the higher cutoff and finer grids changed none by over 4%. In narrower gaps the spin reaches further, and the errors are larger: for Se⁺ in Si, in PBEsol, 512 sites on a mesh changed the nearest Si's coupling by about 20%, and a weaker one by over a factor of two. Each PAW file was tested on a few small radicals or free ions, against all-electron X2C in PySCF in the same functional, with the coupling's operator by our own code. Each isotope below has VASP's error in a for the worst test with s-like spin, and for the worst with pure p or d spin, whose a comes from polarisation alone, where there was such a test. Those errors are percentages of the all-electron HSE06 value, and a positive one lies on the side away from zero. With p or d spin, much of r²SCAN's and PBEsol's difference from HSE06 in a is this error in the core's treatment, so b and the atoms' spins compare the functionals more fairly. The field gradients weren't tested in that way. Quadrupole couplings of B, Zn, Ga, Ge and In may be somewhat off. Searching 61 defects again, with three times the random moves, found a lower state at 7 of their 183 stable charges (4%).", "definitions": "Couplings are for H = S·A·I, with the state's whole spin S, and include the sign of the isotope's magnetic moment. The isotropic part a is the contact term. The axial part b is half of the dipolar principal value of largest size, so an axial tensor has a + 2b along its axis and a − b across it. At g = 2, 28.0 MHz splits a line by 1 mT. Vzz is the electric field gradient's principal value of largest size, and η is |Vxx − Vyy|/|Vzz|. In the methods other than HSE06, b and Vzz are from the principal values whose axes lie nearest to HSE06's. An atom's spin is the net spin, in electrons, of all the space that is nearer to it than to any other atom, so a vacancy's is shared among its neighbours. The parts by angular momentum are those within its PAW sphere, which misses much of a diffuse orbital and can take in some of a neighbour's. Places are in Å from the defect's middle. They and the axes are in the Cartesian frame of the primitive cell below. A small v is a vacancy.", "structure_in_HSE06": {"in_words": "One Mg lies 0.67 Å from a 4-fold site of Si, with 4 C at 2.03 to 2.41 Å and 4 Si at 2.40 to 2.64 Å. One Si lies on a 4-fold site of C, with 3 Si at 2.17 Å and 1 Mg at 2.40 Å. Those two atoms are 2.40 Å apart.", "atoms_as_element_x_y_z_spin": ["Mg 0.00 0.00 -1.20 0.08", "Si 0.00 0.00 1.20 0.45", "C -0.01 -2.03 -1.23 0.06", "C -1.76 1.01 -1.23 0.06", "C 1.77 1.02 -1.23 0.06", "Si 1.74 -1.00 2.02 0.02", "Si 0.00 2.00 2.02 0.02", "Si -1.75 -1.01 2.02 0.02", "C 0.00 0.00 -3.62 0.00", "Si 1.62 0.93 -3.06 0.01", "Si 0.00 -1.86 -3.06 0.01", "Si -1.62 0.93 -3.06 0.01"]}, "spin_on_all_atoms_by_element": {"HSE06": {"C": 0.32, "Mg": 0.08, "Si": 0.6}, "DD-PBE0": {"C": 0.33, "Mg": 0.08, "Si": 0.59}, "r²SCAN": {"C": 0.34, "Mg": 0.08, "Si": 0.58}, "PBEsol": {"C": 0.36, "Mg": 0.07, "Si": 0.57}, "PBEsol on the mesh": {"C": 0.36, "Mg": 0.07, "Si": 0.56}}, "isotopes": {"²⁹Si": {"I": "1/2", "γ/2π_MHz/T": -8.465, "natural_abundance_percent": 4.6832, "tests_on_radicals": {"with s-like spin": {"all_electron_a_in_HSE06_MHz": -416, "VASP's_error_percent": {"HSE06": 1, "r²SCAN": -5, "PBEsol": 2}}, "with pure p spin": {"all_electron_a_in_HSE06_MHz": -145, "VASP's_error_percent": {"HSE06": 3, "r²SCAN": -15, "PBEsol": 8}}, "VASP's_error_in_b_in_HSE06_percent": -1}}, "²⁵Mg": {"I": "5/2", "γ/2π_MHz/T": -2.608, "Q_barn": 0.199, "natural_abundance_percent": 10.0, "tests_on_radicals": {"with s-like spin": {"all_electron_a_in_HSE06_MHz": -177, "VASP's_error_percent": {"HSE06": 0, "r²SCAN": -6, "PBEsol": 0}}, "VASP's_error_in_b_in_HSE06_percent": 1}}, "¹³C": {"I": "1/2", "γ/2π_MHz/T": 10.708, "natural_abundance_percent": 1.07, "tests_on_radicals": {"with s-like spin": {"all_electron_a_in_HSE06_MHz": 288, "VASP's_error_percent": {"HSE06": 1, "r²SCAN": 9, "PBEsol": 5}}, "with pure p spin": {"all_electron_a_in_HSE06_MHz": 83.2, "VASP's_error_percent": {"HSE06": 5, "r²SCAN": 40, "PBEsol": 19}}, "VASP's_error_in_b_in_HSE06_percent": 3}}}, "about_the_shells": "No symmetry was imposed on the runs. The approximate point group has those of the crystal's operations that keep the nearby atoms within 0.07 Å (0.2 Å in a flexible network, if its bonds match), and the main spins and their couplings within 15%, in HSE06 or on a mesh if one was run. Spins and tensors are averaged over it, since the supercell and its k-point often have less symmetry than the defect. Where they split like nuclei by more than that, the group found is too low. A shell is the nuclei of one element that lie about as far from the defect's middle and whose principal values match within about 5% of the largest, by symmetry or by chance. Its values are their mean, and its place, neighbours and axis are those of one of them. Only the defect's own atoms, those with the most spin and the most strongly coupled are given, and none that lies nearly as close to the defect's image in the next cell. The values are for one frozen structure, whose spin can be gathered on fewer atoms than ESR finds. A real centre that hops or tunnels between like distortions shows their average, and one on another of the host's sites may differ.", "approximate_point_group": "C3v", "shells": [{"nucleus": "²⁹Si", "count": 1, "role": "the defect's own and the one with the most spin in HSE06", "place_Å": "0.00 0.00 1.20", "neighbours": "3 Si at 2.17 Å and 1 Mg at 2.40 Å", "spin_on_each_atom": {"HSE06": 0.448, "DD-PBE0": 0.428, "r²SCAN": 0.439, "PBEsol": 0.378, "PBEsol on the mesh": 0.384}, "spin_in_its_sphere_in_HSE06": {"s": 0.036, "p": 0.196, "d": -0.001}, "isotropic_a_MHz": {"HSE06": -292, "DD-PBE0": -275, "r²SCAN": -295, "PBEsol": -253, "PBEsol on the mesh": -256}, "axial_b_MHz": {"HSE06": -62.5, "DD-PBE0": -59.9, "r²SCAN": -60.9, "PBEsol": -52.6, "PBEsol on the mesh": -53.7}, "principal_values_in_HSE06_MHz": [-416, -229, -229], "axis_of_b_in_HSE06": "0.00 0.00 1.00"}, {"nucleus": "²⁵Mg", "count": 1, "role": "the defect's own", "place_Å": "0.00 0.00 -1.20", "from_the_nearest_atom_with_the_most_spin_Å": 2.4, "neighbours": "4 C at 2.03 to 2.41 Å and 4 Si at 2.40 to 2.64 Å", "spin_on_each_atom": {"HSE06": 0.082, "DD-PBE0": 0.079, "r²SCAN": 0.078, "PBEsol": 0.072, "PBEsol on the mesh": 0.074}, "spin_in_its_sphere_in_HSE06": {"s": -0.001, "p": 0.013, "d": 0.012}, "isotropic_a_MHz": {"HSE06": 3.4, "DD-PBE0": 2.63, "r²SCAN": 1.85, "PBEsol": -0.08, "PBEsol on the mesh": -0.44}, "axial_b_MHz": {"HSE06": -2.67, "DD-PBE0": -2.52, "r²SCAN": -2.6, "PBEsol": -2.17, "PBEsol on the mesh": -2.23}, "principal_values_in_HSE06_MHz": [6.06, 6.06, -1.94], "axis_of_b_in_HSE06": "0.00 0.00 1.00", "quadrupole_coupling_eQVzz/h_MHz": {"HSE06": 20.5, "DD-PBE0": 19.9, "r²SCAN": 19.8, "PBEsol": 18.8, "PBEsol on the mesh": 18.8}, "η_in_HSE06": 0.0}, {"nucleus": "¹³C", "count": 3, "place_Å": "-0.01 -2.03 -1.23", "from_the_nearest_atom_with_the_most_spin_Å": 3.17, "neighbours": "3 Si at 1.81 to 1.84 Å and 1 Mg at 2.03 Å", "spin_on_each_atom": {"HSE06": 0.063, "DD-PBE0": 0.064, "r²SCAN": 0.065, "PBEsol": 0.065, "PBEsol on the mesh": 0.068}, "spin_in_its_sphere_in_HSE06": {"s": 0.004, "p": 0.033}, "isotropic_a_MHz": {"HSE06": 24.7, "DD-PBE0": 22.9, "r²SCAN": 27.8, "PBEsol": 19.7, "PBEsol on the mesh": 19.1}, "core's_part_of_a_in_HSE06_MHz": -6.34, "axial_b_MHz": {"HSE06": 6.16, "DD-PBE0": 6.22, "r²SCAN": 6.5, "PBEsol": 6.06, "PBEsol on the mesh": 6.44}, "principal_values_in_HSE06_MHz": [37.0, 18.5, 18.5], "axis_of_b_in_HSE06": "0.00 0.78 0.62"}, {"nucleus": "²⁹Si", "count": 1, "place_Å": "0.00 0.00 4.47", "from_the_nearest_atom_with_the_most_spin_Å": 3.26, "neighbours": "4 C at 1.90 to 1.91 Å", "spin_on_each_atom": {"HSE06": 0.006, "DD-PBE0": 0.006, "r²SCAN": 0.004, "PBEsol": 0.006, "PBEsol on the mesh": 0.006}, "spin_in_its_sphere_in_HSE06": {"s": 0.003, "p": -0.001}, "isotropic_a_MHz": {"HSE06": -24.7, "DD-PBE0": -24.6, "r²SCAN": -24.4, "PBEsol": -24.1, "PBEsol on the mesh": -23.8}, "axial_b_MHz": {"HSE06": -0.25, "DD-PBE0": -0.25, "r²SCAN": -0.17, "PBEsol": -0.28, "PBEsol on the mesh": -0.29}, "principal_values_in_HSE06_MHz": [-25.2, -24.5, -24.5], "axis_of_b_in_HSE06": "0.00 0.00 1.00"}, {"nucleus": "¹³C", "count": 1, "place_Å": "0.00 0.00 -3.62", "from_the_nearest_atom_with_the_most_spin_Å": 4.82, "neighbours": "4 Si at 1.92 to 1.95 Å and 1 Mg at 2.41 Å", "spin_on_each_atom": {"HSE06": 0.004, "DD-PBE0": 0.005, "r²SCAN": 0.005, "PBEsol": 0.005, "PBEsol on the mesh": 0.005}, "spin_in_its_sphere_in_HSE06": {"s": 0.003, "p": 0.001}, "isotropic_a_MHz": {"HSE06": 20.8, "DD-PBE0": 22.7, "r²SCAN": 22.6, "PBEsol": 27.5, "PBEsol on the mesh": 25.4}, "core's_part_of_a_in_HSE06_MHz": 0.46, "axial_b_MHz": {"HSE06": 0.31, "DD-PBE0": 0.31, "r²SCAN": 0.31, "PBEsol": 0.29, "PBEsol on the mesh": 0.34}, "principal_values_in_HSE06_MHz": [21.4, 20.5, 20.5], "axis_of_b_in_HSE06": "0.00 0.00 1.00"}, {"nucleus": "¹³C", "count": 3, "place_Å": "0.00 1.81 3.91", "from_the_nearest_atom_with_the_most_spin_Å": 3.26, "neighbours": "4 Si at 1.87 to 1.90 Å", "spin_on_each_atom": {"HSE06": 0.027, "DD-PBE0": 0.027, "r²SCAN": 0.028, "PBEsol": 0.027, "PBEsol on the mesh": 0.028}, "spin_in_its_sphere_in_HSE06": {"s": 0.002, "p": 0.014}, "isotropic_a_MHz": {"HSE06": 14.5, "DD-PBE0": 13.9, "r²SCAN": 16.2, "PBEsol": 12.9, "PBEsol on the mesh": 13.2}, "core's_part_of_a_in_HSE06_MHz": -2.57, "axial_b_MHz": {"HSE06": 2.69, "DD-PBE0": 2.69, "r²SCAN": 2.82, "PBEsol": 2.62, "PBEsol on the mesh": 2.72}, "principal_values_in_HSE06_MHz": [19.9, 12.0, 11.7], "axis_of_b_in_HSE06": "0.00 0.34 0.94"}, {"nucleus": "¹³C", "count": 3, "place_Å": "-3.08 -1.78 -1.16", "from_the_nearest_atom_with_the_most_spin_Å": 4.26, "neighbours": "4 Si at 1.88 to 1.89 Å", "spin_on_each_atom": {"HSE06": 0.001, "DD-PBE0": 0.002, "r²SCAN": 0.001, "PBEsol": 0.002, "PBEsol on the mesh": 0.002}, "isotropic_a_MHz": {"HSE06": 3.32, "DD-PBE0": 3.62, "r²SCAN": 3.59, "PBEsol": 4.43, "PBEsol on the mesh": 3.98}, "core's_part_of_a_in_HSE06_MHz": 0.0, "axial_b_MHz": {"HSE06": -0.15, "DD-PBE0": -0.16, "r²SCAN": -0.16, "PBEsol": -0.18, "PBEsol on the mesh": -0.15}, "principal_values_in_HSE06_MHz": [3.54, 3.39, 3.01], "axis_of_b_in_HSE06": "-0.50 0.87 0.00"}, {"nucleus": "¹³C", "count": 6, "place_Å": "-1.56 -2.68 -3.70", "from_the_nearest_atom_with_the_most_spin_Å": 5.8, "neighbours": "4 Si at 1.87 to 1.89 Å", "spin_on_each_atom": {"HSE06": 0.003, "DD-PBE0": 0.003, "r²SCAN": 0.003, "PBEsol": 0.004, "PBEsol on the mesh": 0.004}, "spin_in_its_sphere_in_HSE06": {"p": 0.001}, "isotropic_a_MHz": {"HSE06": 1.73, "DD-PBE0": 1.8, "r²SCAN": 2.07, "PBEsol": 1.95, "PBEsol on the mesh": 1.92}, "core's_part_of_a_in_HSE06_MHz": -0.15, "axial_b_MHz": {"HSE06": 0.33, "DD-PBE0": 0.34, "r²SCAN": 0.36, "PBEsol": 0.37, "PBEsol on the mesh": 0.37}, "principal_values_in_HSE06_MHz": [2.39, 1.44, 1.38], "axis_of_b_in_HSE06": "0.62 0.27 0.74"}], "agreement_between_methods": {"about": "Each is against HSE06. The overlap is 1 − Σ|s − s′|/Σ(|s| + |s′|) over all atoms, and is 1 where their spins are the same. The counts and the mean are over the shells above that have a principal value of 5 MHz or more in HSE06, and the mean is of the changes' sizes, in the principal value whose axis lies nearest to that of HSE06's largest.", "DD-PBE0": {"overlap_of_the_atoms'_spins": 0.98, "shells_with_the_same_sign_of_a": "6 of 6", "same_strongest_shell": true, "mean_change_in_the_largest_principal_value_percent": 6}, "r²SCAN": {"overlap_of_the_atoms'_spins": 0.98, "shells_with_the_same_sign_of_a": "6 of 6", "same_strongest_shell": true, "mean_change_in_the_largest_principal_value_percent": 9}, "PBEsol": {"overlap_of_the_atoms'_spins": 0.92, "shells_with_the_same_sign_of_a": "5 of 6", "same_strongest_shell": true, "mean_change_in_the_largest_principal_value_percent": 23}}, "host_crystal": {"space_group": "P6_3mc", "primitive_cell_Å": ["3.0779 0.0000 0.0000", "-1.5390 2.6655 0.0000", "0.0000 0.0000 10.0772"], "supercell_matrix": [[0, 4, 0], [2, -1, -1], [-5, -2, 0]], "nearest_image_Å": 12.3}, "run_times": ["a rough start in PBEsol or PBEsol+U, an HSE06 relaxation, and the couplings in HSE06 and then in the three other methods, and in PBEsol on a mesh, in VASP (160 atoms): 2,600 s on 16 vCPUs (AMD EPYC)."]}